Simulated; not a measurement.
{"formula": "Ba4InTe5", "space_group": "I4", "property": "band gap", "method": {"name": "HSE06, without phonons or spin–orbit coupling, but for the values that name the coupling", "program": "dft", "known_error": "We have no test on such magnets, and in our tests on 44 magnetic insulators of 3d metals HSE06 missed the measured gap by 0.7 eV on average."}, "notes": ["Whether the gap is direct is judged in the zone of the magnetic cell, which is twice as large as the crystal's primitive cell and folds its bands.", "That is with the moments along c, and is only an estimate, since a magnet's band edges may be other states in the two methods.", "The remaining notes are on the crystal's structure and ground state.", "r²SCAN+rVV10 can choose the wrong magnetic order, or give one to a crystal that really has none."], "caution": "The crystal's structure or ground state is in some doubt; see the notes after the results.", "structure": {"cell": {"a": 10.897, "c": 6.958}, "sites": [["Ba", "8c", 0.0974, 0.3, 0], ["In", "2a", 0, 0, 0.4606], ["Te", "2a", 0, 0, 0.0353], ["Te", "8c", 0.0958, 0.2869, 0.5004]], "relaxed_in": "r²SCAN+rVV10", "starting_structure": "a calculated one from the Alexandria database"}, "values": {"band_gap_eV": 0.46, "gap_type": "indirect", "least_direct_gap_eV": 0.58, "band_gap_with_spin_orbit_eV": 0.41, "sizes_of_the_largest_moments_within_atomic_spheres_μB": {"In": 0.21}}, "ground_state": {"method": "r²SCAN+rVV10", "program": "dft", "energy_above_hull_meV_per_atom": 96, "band_gap_eV": 0.24, "band_gap_with_spin_orbit_eV": 0.19, "magnetic_order": "antiferromagnetic"}, "notes_on_the_results": {"notes": ["The gap with spin–orbit coupling is HSE06's, less the 0.05 eV that the coupling takes from the gap in r²SCAN+rVV10 on this structure.", "The coupling changes the ground state's gap by at most a third, and on average narrows its direct gaps by under a third of the least one, so the bands are taken not to be inverted by it.", "The remaining notes are on the crystal's structure and ground state.", "The ground state's band edges weren't searched for again with spin–orbit coupling, so its gap with that may be too wide."]}, "run_times": {"this_property": ["HSE06 single point with band energies, 4 runs (20 atoms, 12 k-points, spin-polarised): from 2.7 min (bands at 9 k-points) to 7.1 min (bands at 15 k-points) on 32 vCPUs, summing to 16 min."]}}